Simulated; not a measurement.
{"material": "amorphous Si₈₈Y₁₂ oxide", "family": "silicate glasses and oxynitrides", "design": {"base": "Si", "second": "Y", "second_percent": 12, "third": null, "third_percent": 0, "fourth": null, "fourth_percent": 0, "nitrogen": 0}, "nominal_atomic_percent": {"O": 65.99, "Si": 29.93, "Y": 4.08}, "method": "The learned potential PET-MAD-S 1.6 cooled 6 melts of about 100 atoms (starting temperature 3900 to 4500 K) at 85 to 99 K/ps, with its pressure corrected to DFT's, to 45% of their starting temperature, and then to 300 K in a few ps. r²SCAN+rVV10 then relaxed each glass's atoms and volume at 0 K. Springs kept the hot anions from pairing. So fast a quench leaves more disorder than a real glass has, and the composition may really crystallise or unmix. VASP then calculated the cells in r²SCAN+rVV10 at one k-point, without spin. A cell counts as relaxed if no force is over 0.15 eV/Å. A learned potential proposes how the ions follow a strain or a field, and directions in which it slides are pinned. That can leave one cell's modulus a fifth too high. The moduli are Voigt's averages, an upper bound. Neighbours are counted within 1.32 times the cation's usual distance to its three nearest anions, and their means are over the cations. The mean bond length averages each kind of bond's median. The formation energy is from the elements' crystals and molecules, whose runs had their own cutoff and k-meshes, with no correction. The electrons' responses are plain r²SCAN's. The spectrum is of independent electrons on a finer mesh, with the empty bands raised by HSE06's shift. Tauc's line is fitted where α is 30,000 to 200,000 per cm, and no gap is given where it ends well below the cells' lowest transitions. The index is at 633 nm, from ε∞ in a finite field, with that spectrum's dispersion.", "check_against_measurements": {"summary": "Against measurements on dense films and bulk glasses of oxides and oxynitrides, this method's mean error, and its root-mean-square error in a change, were: density 1% low and 5% (45 cases); Young's modulus 18% low and 21% (29 cases); index 1% high and 3% (34 cases); dielectric constant κ 3% low and 37% (76 cases); Tauc gap 13% low and 23% (31 cases, and 1 with no value). Over amorphous materials of all sorts, they were 1% high and 2% for 50 bond lengths, and 1% high and 13% for 53 coordination numbers. No formation energy or thermal conductivity was compared.", "properties": {"density": {"bar": "met", "least_change_taken_as_resolved": "12%"}, "Young's modulus": {"bar": "missed, with an error in a change of 21% (23% among films), against a bar of 11% and 64% for predicting no change", "least_change_taken_as_resolved": "26%"}, "refractive index": {"bar": "missed, with an error in a change of 4.1% among films, against a bar of 3.5% and 19% for predicting no change", "least_change_taken_as_resolved": "7%"}, "dielectric constant κ": {"bar": "missed, with an error in a change of 37% (45% among films), against a bar of 15% and 90% for predicting no change", "least_change_taken_as_resolved": "57%"}, "Tauc gap": {"bar": "missed, with an error in a change of 23%, against a bar of 9% and 39% for predicting no change", "least_change_taken_as_resolved": "26%"}, "mean bond length": {"bar": "missed, with an error in a change of 2.7% among films, against a bar of 2% and 22% for predicting no change", "least_change_taken_as_resolved": "4%"}, "mean coordination number": {"bar": "missed, with an error in a change of 13% (15% among films), against a bar of 10% and 69% for predicting no change", "least_change_taken_as_resolved": "17%"}}}, "density_g_per_cm3": {"mean": 2.535, "standard_error": 0.037, "cells": 6}, "youngs_modulus_gpa": {"mean": 58.364, "standard_error": 2.012, "cells": 5}, "refractive_index": {"mean": 1.523, "standard_error": 0.009, "cells": 4}, "static_dielectric_constant": {"mean": 5.159, "standard_error": 0.3, "cells": 4}, "tauc_gap_ev": {"mean": 6.69, "standard_error": 0.131, "cells": 4}, "mean_coordination": {"mean": 4.176, "standard_error": 0.021, "cells": 6}, "mean_bond_length_angstrom": {"mean": 1.72, "standard_error": 0.006, "cells": 6}, "formation_energy_ev_per_atom": {"mean": -3.038, "standard_error": 0.004, "cells": 6}, "reuss_lower_bound_on_youngs_modulus_gpa": 46.957, "neighbours": {"O": {"Si": {"number": 1.821, "median_distance_angstrom": 1.622}, "Y": {"number": 0.331, "median_distance_angstrom": 2.257}}, "Si": {"O": {"number": 4.006, "median_distance_angstrom": 1.622}}, "Y": {"O": {"number": 5.458, "median_distance_angstrom": 2.257}}}, "spectrum": {"note": "Near and below the gap it includes the defect states that so fast a quench leaves.", "photon_energy_ev": [5.7, 6.2, 6.7, 7.2, 7.7, 8.2, 8.7, 9.2, 9.7], "epsilon_2": [0.0, 0.004, 0.017, 0.08, 0.208, 0.428, 0.714, 0.932, 1.141]}, "notes_on_the_results": {"remarks": ["Cell 3 gave no elastic constants. They came out unstable, which this method's noise can cause.", "HSE06's highest filled and lowest empty levels at Γ, which may be a defect's, lie 5.71, 6.32, 5.89, 6.19 eV apart in the cells. It puts the six levels on each side of the gap 1.19 eV further apart, on average, than r²SCAN does.", "Tauc's line is fitted to the cells' mean r²SCAN spectrum of independent electrons, raised by that much, where α is 30,000 to 200,000 cm⁻¹. α first reaches 10,000 cm⁻¹ at 7.05 eV and 100,000 cm⁻¹ at 8.25 eV.", "The cells' own indices are 1.530, 1.516, 1.543, 1.501, and those cells' mean density is 2.549 g/cm³."]}, "run_times": ["melt and quench on the learned potential PET-MAD-S 1.6 (with VASP's single points, to correct its pressure), 6 runs (100 atoms): 4,689 to 6,181 s each on 4 vCPUs (AMD EPYC, Intel Xeon).", "r²SCAN+rVV10 relaxation in VASP, 6 runs (100 atoms): 278 to 622 s each on 16 vCPUs (AMD EPYC, Intel Xeon).", "r²SCAN response to a field in VASP, 4 runs (100 atoms): 1,241 to 2,283 s each on 16 vCPUs (AMD EPYC, Intel Xeon).", "r²SCAN+rVV10 force constants in VASP, 4 runs (100 atoms): 629 to 836 s each on 16 vCPUs (AMD EPYC, Intel Xeon).", "r²SCAN+rVV10 elastic constants in VASP, 5 runs (100 atoms): 908 to 1,884 s each on 16 vCPUs (AMD EPYC, Intel Xeon).", "HSE06 levels in VASP, 4 runs (100 atoms): 142 to 246 s each on 16 vCPUs (AMD EPYC).", "r²SCAN optical spectrum in VASP, 4 runs (100 atoms): 540 to 704 s each on 16 vCPUs (AMD EPYC).", "r²SCAN response to a field in VASP (again, by damped steps, as the Born charges had missed their sum rule), 2 runs (100 atoms): 1,736 to 3,358 s each on 16 vCPUs (AMD EPYC, Intel Xeon).", "r²SCAN+rVV10 elastic constants in VASP, with no result: 735 s on 16 vCPUs (Intel Xeon)."]}